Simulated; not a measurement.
{"material": "perovskite CaZrO₃, as a (111) film at +2% biaxial strain", "wanted": "its permittivity, soft modes and gap, as a capacitor's dielectric", "series": ["perovskite CaMO₃, as a (111) film at +2% biaxial strain: M changes", "perovskite CaZrO₃, as a (hkl) film at +2% biaxial strain: the film's plane changes", "perovskite AZrO₃, as a (111) film at +2% biaxial strain: A changes", "perovskite CaZrO₃, as a (111) film under biaxial strain: the strain changes"], "method": "Plane-wave PAW DFT in VASP 6.6.1 (a patched build, r10 and r13), at 0 K and without spin, in a neutral periodic cell, Ca₄Zr₄O₁₂. It has a cutoff of 600 eV, mostly the GW potentials, a correction for Pulay stress, and 16 k-points, moved a quarter of a step off Γ. The learned potential PET-MAD searched for distortions from 33 shaken starts, and PBEsol relaxed its lowest minimum. Each functional relaxed the atoms and the lattice itself, and went on downhill wherever a vibration at Γ was unstable, alone or with a strain, whose stiffness was taken from the learned potential. So only distortions with this cell's period were tried. The film is a bulk cell with no surfaces, which can stretch and shear out of its plane. Its strain is counted from the stress-free cell's lattice in the same functional, made cubic at its own volume, and is positive in tension. Force constants are by central differences: along all 57 directions in PBEsol, and along the soft and polar ones (11 in r²SCAN+rVV10 and 11 in the LDA) in the others, with PBEsol's between the rest. Optical permittivities and Born charges are by perturbation theory, which VASP doesn't have for meta-GGAs. So each permittivity that is labelled r²SCAN+rVV10 has that functional's structure and forces, but PBEsol's optical part and Born charges on that structure. For fields of 1 MV/cm, the atoms are relaxed at fixed strain under the field's forces on their zero-field Born charges, with the symmetry that the field leaves. Gaps are on a finer mesh through Γ. A hybrid's is for the r²SCAN+rVV10 structure, as PBEsol's gap there plus the hybrid's change from it on a coarse mesh. The dielectric-dependent hybrid is PBE0 with its share of exact exchange set to 1 over PBEsol's mean optical permittivity there. In the LDA the force constants and the relaxations in a field have a real-space grid twice as fine as the structure's, since the force on Zr is sensitive to it.", "definitions": "Permittivities are relative and at fixed strain, for one domain with classical ions at 0 K, and have no part from moving walls, hopping defects or carriers. a, b and c are the conventional axes of the ideal perovskite structure, as this cell deforms them. Where it shears them, values along a, b and c are along the three perpendicular directions that lie nearest to them. A mean is a third of the trace. A numerical range is for every force constant being 0.1 eV/Å² stiffer or softer, and a permittivity is given as over a value where a direction that carries a dipole is too flat to resolve. The permittivity between two fields is the change in electric displacement over the change in field, each applied to the relaxed cell. An axis's soft mode is the lowest transverse vibration that gives at least a tenth of the ions' permittivity along it, or else the one that gives most. Where several give about a tenth, a slight change in the forces can change which that is. Even with no strain, a film's plane can split equal vibrations, and so their share. A negative frequency is an imaginary one. A polar distortion is one that allows a polarisation which the ions on their ideal sites wouldn't, and may be only a dopant's off-centring. Shifts are from the nearest ideal sites, less the anions' mean shift. Their polarisation has no part from the electrons, and includes that of the atoms that move around a dopant or vacancy, which isn't ferroelectricity. Space groups hold within 0.012 Å, and coordinations are Hoppe's effective ones. A cell's framework is the bonds of the cations on Zr's sites, up to 1.3 times each one's mean length. The cell counts as its phase while it keeps most of the ideal framework's bonds, gains few others, and keeps roughly its shape, so it may be tilted, distorted, or rebuilt around a dopant.", "known_errors": ["Against measurements, where the first method is judged by marks that were set beforehand. In these checks alone, a cell with any polar distortion counts as having a 1/ε of 0, since none of the measured crystals is ferroelectric.", "1/ε of zirconates, hafnates, scandates and like perovskites at room temperature, in r²SCAN+rVV10, PBEsol and the LDA: 22 values are off by a mean 10%, 13% and 11%, or with signs −2.5%, −8% and −2.3% (mark 20%). That passes.", "1/ε between undoped oxides or their axes, in r²SCAN+rVV10, PBEsol and the LDA: 20 changes are off by 23%, 24% and 26% of their mean size (mark 50%); the sign is right in 20, 20 and 20 of 20 (mark 80%). That passes. Scored again afterwards, with each polar cell's own permittivity: 20 changes are off by 24%, 26% and 26% of their mean size; the sign is right in 20, 19 and 20 of 20.", "Anatase's soft mode under strain, with no measurement on strained rutile, in r²SCAN+rVV10, PBEsol and the LDA: 3 changes are off by 113%, 121% and 62% of their mean size (mark 50%); the sign is right in 3, 3 and 3 of 3 (mark 100%). That misses.", "The permittivity in a field has no check against measurements for such oxides.", "Undoped oxides' soft modes at room temperature, in r²SCAN+rVV10, PBEsol and the LDA: 11 values are off by a mean 17%, 27% and 15%, or with signs −14%, −27% and −9% (mark 15%). That misses.", "Lattice constants from rutile to RuO₂, IrO₂ and SnO₂, in r²SCAN+rVV10, PBEsol and the LDA: 6 changes are off by 10%, 17% and 16% of their mean size (mark 20%); the sign is right in 6, 6 and 6 of 6 (mark 100%). That passes.", "Undoped oxides' lattice constants at room temperature, in r²SCAN+rVV10, PBEsol and the LDA: 12 values are off by a mean 0.2%, 0.3% and 1.2%, or with signs −0.2%, −0.3% and −1.2% (mark 0.5%). That passes.", "Undoped oxides' optical permittivity, which for the first method is PBEsol's on its structure, in r²SCAN+rVV10, PBEsol and the LDA: 7 values are off by a mean 15%, 16% and 15%, or with signs 15%, 16% and 15% (mark 10%). That misses.", "Undoped oxides' gaps, mostly optical ones, in HSE06, the dielectric-dependent hybrid, r²SCAN+rVV10, PBEsol and the LDA: 18 values are off by a mean 8%, 6%, 29%, 42% and 40%, or with signs −2.6%, 3.0%, −29%, −42% and −40% (mark 10%); 11 changes are off by 38%, 20%, 38%, 48% and 43% of their mean size (mark 50%); the sign is right in 10, 11, 10, 9 and 10 of 11 (mark 80%). That passes.", "A ferroelectric cell's permittivity is that of one frozen domain. So a dopant or strain that makes it more polar can lower it here, and yet raise it at room temperature, by bringing the Curie point nearer. No such permittivity has a check against measurements.", "A finer k-mesh moved a soft mode's force constant by up to 0.1 eV/Å² in rutile, anatase and SrTiO₃, which is about 3% of a permittivity of 100, and 30% of one of 1,000. Equivalent axes can differ by as much. Four cases were repeated whole on finer meshes, which moved their gaps by under 1%.", "In the first 63 repeats in Quantum ESPRESSO, with other potentials, PBEsol's 1/ε differed by a median 3%. Soft crystals differed more: KTaO₃'s permittivity was about 330 here and 2,500 there, and BaO's 109 and 75.", "The learned potential slightly favours polar forms. Of the first 135 cells that were searched again from another seed, two ended lower, by 1 and 4 meV per formula unit. "], "static_permittivity_normal_to_the_film": {"r²SCAN+rVV10": 40.9, "PBEsol": 47.4, "LDA": 42.7}, "static_permittivity_along_a_b_c": {"r²SCAN+rVV10": [31.0, 31.0, 65.1], "PBEsol": [33.6, 33.6, 75.9], "LDA": [29.9, 29.9, 66.5]}, "mean_static_permittivity": {"r²SCAN+rVV10": 42.4, "PBEsol": 47.7, "LDA": 42.1}, "principal_static_permittivities": {"r²SCAN+rVV10": [30.4, 31.5, 65.2], "PBEsol": [32.7, 34.5, 75.9], "LDA": [29.0, 30.8, 66.5]}, "optical_permittivity_along_a_b_c": {"PBEsol on the r²SCAN+rVV10 structure": [4.71, 4.71, 4.65], "PBEsol": [4.71, 4.71, 4.65], "LDA": [4.71, 4.71, 4.64]}, "normal to the film": {"static_permittivity's_numerical_range": {"r²SCAN+rVV10": [38.7, 43.9], "PBEsol": [44.0, 52.1], "LDA": [39.9, 46.7]}, "permittivity_between_fields_of_±1_MV_per_cm": {"r²SCAN+rVV10": 40.7, "PBEsol": 47.0, "LDA": 42.5}, "polarisation_gained_in_each_field_uC_per_cm2": {"r²SCAN+rVV10": [3.52, 3.52], "PBEsol": [4.07, 4.07], "LDA": [3.67, 3.67]}, "energy_stored_in_each_field_J_per_cm3": {"r²SCAN+rVV10": [1.74, 1.74], "PBEsol": [2.01, 2.01], "LDA": [1.82, 1.82]}}, "soft_mode_along_a_b_c_per_cm": {"r²SCAN+rVV10": [177, 177, 88], "PBEsol": [167, 167, 80], "LDA": [172, 172, 82]}, "its_share_of_the_ions'_permittivity": {"r²SCAN+rVV10": [0.14, 0.14, 0.64], "PBEsol": [0.14, 0.14, 0.68], "LDA": [0.17, 0.17, 0.67]}, "the_cell's_lowest_and_highest_optical_vibration_per_cm": {"PBEsol": [80, 747]}, "gap_eV": {"r²SCAN+rVV10": 4.53, "PBEsol": 3.98, "LDA": 4.01, "HSE06": 5.63, "dielectric-dependent hybrid": 6.03}, "dielectric-dependent_hybrid's_share_of_exact_exchange": 0.213, "space_group": {"r²SCAN+rVV10": "P2_1/c", "PBEsol": "P2_1/c", "LDA": "P2_1/c"}, "a_b_c_A": {"r²SCAN+rVV10": [4.013, 4.013, 4.049], "PBEsol": [4.004, 4.004, 4.04], "LDA": [3.967, 3.967, 4.001]}, "angles_deg": {"r²SCAN+rVV10": [91.4, 91.4, 91.9], "PBEsol": [91.4, 91.4, 91.9], "LDA": [91.4, 91.4, 92.0]}, "volume_per_formula_unit_A3": {"r²SCAN+rVV10": 65.12, "PBEsol": 64.7, "LDA": 62.88}, "mean_polar_shift_of_Zr_along_a_b_c_A": {"r²SCAN+rVV10": [0.0, 0.0, 0.0], "PBEsol": [0.0, 0.0, 0.0], "LDA": [0.0, 0.0, 0.0]}, "mean_angle_at_the_anions_that_join_octahedra_deg": {"r²SCAN+rVV10": 145.5, "PBEsol": 145.4, "LDA": 144.5}, "as_a_film": {"normal_along_a_b_c": [0.58, 0.58, 0.57], "mean_stress_in_the_plane_GPa": {"r²SCAN+rVV10": 4.2, "PBEsol": 4.0, "LDA": 4.1}, "energy_over_the_stress-free_cell_meV_per_formula_unit": {"r²SCAN+rVV10": 34.0, "PBEsol": 32.5, "LDA": 33.1}}, "what_explains_them_in_r²SCAN+rVV10": {"by_element": {"Ca": {"mean_bond_A": 2.457, "shortest_bond_A": 2.338, "coordination": 6.3, "largest_shift_A": 0.31, "mean_PBEsol_born_charge_along_a_b_c_e": [2.45, 2.45, 2.35]}, "Zr": {"mean_bond_A": 2.107, "shortest_bond_A": 2.093, "coordination": 6.0, "largest_shift_A": 0.0, "mean_PBEsol_born_charge_along_a_b_c_e": [5.86, 5.86, 5.73]}, "O": {"largest_shift_A": 0.64, "mean_PBEsol_born_charge_along_a_b_c_e": [-2.77, -2.77, -2.7]}}, "framework's_bonds": {"ideal": 24, "lost": 0, "new": 0}, "valence_edge": {"over_the_mean_potential_at_the_oxygen_cores_eV": 121.42, "elements'_shares": {"O": 0.96}}, "conduction_edge": {"over_the_mean_potential_at_the_oxygen_cores_eV": 125.95, "elements'_shares": {"Zr": 0.86, "O": 0.08, "Ca": 0.06}}}, "changes": {"from": "perovskite CaZrO₃, as a (111) film at 0% biaxial strain", "1000 over the static permittivity normal to the film": {"r²SCAN+rVV10": -1.3, "PBEsol": -1.9, "LDA": -2.0, "methods_agree_on_the_sign": "yes"}, "1000 over the mean static permittivity": {"r²SCAN+rVV10": -2.1, "PBEsol": -1.8, "LDA": -1.6, "methods_agree_on_the_sign": "yes"}, "the permittivity between fields of ±1 MV/cm normal to the film": {"r²SCAN+rVV10": 1.6, "PBEsol": 3.7, "LDA": 2.7, "methods_agree_on_the_sign": "yes"}, "the gap, in eV": {"r²SCAN+rVV10": 0.04, "PBEsol": 0.05, "LDA": 0.06, "HSE06": 0.04, "dielectric-dependent hybrid": 0.03, "methods_agree_on_the_sign": "yes"}}, "second_code": {"method": "PBEsol in Quantum ESPRESSO 7.5, with PseudoDojo's norm-conserving potentials at 100 Ry, on VASP's PBEsol structure and k-points. It has its own optical permittivity, Born charges and forces, with the ions free only along VASP's responses to fields. A negative inverse means that this structure is unstable there.", "1000_over_each_principal_static_permittivity": {"VASP": [13.2, 29.0, 30.6], "Quantum ESPRESSO": [12.4, 28.4, 30.0]}, "mean_optical_permittivity": {"VASP": 4.69, "Quantum ESPRESSO": 4.67}, "its_pressure_less_VASP's_GPa": -0.3}, "r²SCAN+rVV10_structure": {"cell_A": [[3.945, 3.945, -0.064], [4.079, -4.079, 0.0], [0.134, 0.134, -8.095]], "fractional_positions": {"Ca": "0.9859 0.9490 0.4963; 0.0141 0.0510 0.0037; 0.5141 0.4490 0.5037; 0.4859 0.5510 0.9963", "Zr": "0.0000 0.5000 0.7500; 0.0000 0.5000 0.2500; 0.5000 0.0000 0.7500; 0.5000 0.0000 0.2500", "O": "0.1062 0.5409 0.4985; 0.8938 0.4591 0.0015; 0.3025 0.3014 0.8051; 0.3938 0.0409 0.5015; 0.3028 0.2985 0.1908; 0.6062 0.9591 0.9985; 0.1972 0.7985 0.8092; 0.1975 0.8014 0.1949; 0.8028 0.2015 0.6908; 0.6975 0.6986 0.6949; 0.8025 0.1986 0.3051; 0.6972 0.7015 0.3092"}}, "run_times": ["a search with the learned potential PET-MAD, 2 runs (20 atoms): 64 to 92 s each on 16 vCPUs (AMD EPYC).", "PBEsol permittivity and Born charges by perturbation theory in Quantum ESPRESSO (20 atoms): 1,051 s on 16 vCPUs (AMD EPYC).", "PBEsol forces on displaced atoms in Quantum ESPRESSO, 3 runs (20 atoms): 256 to 306 s each on 16 vCPUs (AMD EPYC)."]}